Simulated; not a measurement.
{"material": "amorphous Hf₇₄Si₂₆ oxynitride with 11% N", "nominal_atomic_percent": {"Hf": 25.55, "N": 7.2, "O": 58.27, "Si": 8.98}, "how_its_cells_were_made": "The learned potential PET-MAD-S 1.6 cooled 6 melts of about 100 atoms (starting temperature 4100 to 4500 K) at 90 to 280 K/ps, with its pressure corrected to DFT's, to 45% of their starting temperature, and then to 300 K in a few ps. VASP, in r²SCAN+rVV10 without spin, then relaxed each glass's atoms and volume at 0 K. Springs kept the hot anions from pairing. So fast a quench leaves more disorder than a real glass has, and the composition may really crystallise or unmix.", "cell": "Number 6 of 6. One cell's values scatter about the glass's.", "atoms_in_the_cell": {"Hf": 27, "N": 8, "O": 60, "Si": 9}, "structure": {"method": "A learned potential's quench, last relaxed in r²SCAN+rVV10 by our DFT code.", "cubic_cell_side_angstrom": 11.011, "positions_angstrom": {"Hf": [[6.45, 9.15, 4.73], [4.01, 2.68, 2.01], [2.27, 1.23, 10.6], [1.0, 4.57, 3.3], [5.06, 10.84, 1.91], [6.8, 5.41, 5.53], [5.9, 1.62, 4.4], [4.31, 5.32, 7.93], [9.98, 7.62, 2.52], [3.48, 5.14, 10.91], [9.38, 0.01, 4.73], [4.32, 10.04, 6.89], [9.15, 7.42, 10.22], [0.94, 3.57, 8.78], [8.84, 1.4, 8.35], [1.12, 9.19, 5.18], [10.3, 1.85, 0.88], [9.23, 7.53, 5.81], [3.79, 6.74, 4.61], [2.2, 8.08, 8.81], [2.12, 7.47, 1.9], [1.33, 0.91, 6.95], [6.72, 8.61, 0.68], [7.05, 4.47, 9.16], [3.4, 3.51, 5.11], [8.85, 4.22, 3.03], [9.56, 3.63, 6.25]], "N": [[5.94, 1.85, 2.0], [2.14, 5.24, 5.01], [10.57, 3.93, 1.66], [2.92, 9.53, 1.73], [2.85, 7.54, 10.81], [8.44, 2.25, 1.84], [2.54, 6.58, 7.39], [7.16, 4.52, 1.98]], "O": [[3.51, 6.38, 2.69], [2.58, 10.47, 6.12], [10.52, 3.82, 4.41], [7.25, 7.36, 5.35], [8.32, 5.72, 9.88], [10.96, 8.41, 9.66], [3.93, 8.75, 8.3], [0.39, 4.72, 7.07], [0.46, 8.88, 1.76], [2.04, 1.7, 8.66], [5.07, 5.59, 9.75], [4.4, 0.66, 8.04], [0.04, 4.91, 9.93], [6.88, 1.33, 8.02], [6.37, 5.56, 7.5], [4.59, 5.11, 5.86], [4.78, 8.34, 5.57], [8.44, 3.47, 8.01], [6.81, 3.17, 10.65], [2.73, 4.52, 9.05], [5.73, 6.0, 3.76], [5.15, 3.37, 8.36], [8.83, 5.56, 6.22], [0.95, 0.5, 1.12], [5.96, 6.87, 1.21], [9.25, 1.53, 10.27], [8.98, 6.18, 3.51], [8.31, 9.58, 5.56], [10.22, 8.73, 4.29], [0.31, 7.13, 5.88], [2.43, 3.16, 3.25], [2.08, 2.38, 6.02], [0.92, 9.19, 7.5], [7.18, 10.66, 1.19], [0.62, 6.51, 2.98], [9.89, 10.66, 8.35], [5.9, 9.15, 2.84], [4.95, 9.56, 0.14], [5.79, 10.8, 5.68], [8.94, 1.59, 5.88], [11.01, 10.91, 5.84], [9.4, 8.1, 7.73], [1.18, 10.55, 3.64], [0.67, 2.49, 10.55], [3.12, 3.14, 0.19], [7.76, 3.72, 4.8], [4.68, 4.59, 1.47], [7.42, 0.35, 3.74], [9.57, 0.17, 2.55], [5.05, 2.32, 6.12], [8.63, 8.19, 1.18], [10.72, 2.28, 7.6], [4.34, 0.72, 3.59], [2.49, 10.17, 10.08], [7.5, 8.43, 9.92], [1.67, 5.38, 1.0], [3.7, 0.93, 0.94], [2.4, 8.12, 4.16], [4.92, 3.33, 3.83], [10.33, 6.51, 0.73]], "Si": [[0.1, 5.09, 0.52], [1.38, 10.22, 2.09], [5.86, 5.58, 2.16], [5.39, 1.9, 7.7], [1.32, 5.92, 6.38], [6.99, 2.98, 1.23], [10.49, 9.19, 8.29], [3.35, 9.2, 0.1], [8.01, 0.62, 2.2]]}}, "density": {"method": "The volume that VASP's r²SCAN+rVV10 gave after the learned potential's quench.", "known_error": "It was 4% from the measured density (root mean square) in 45 oxide glasses and dense films.", "g_per_cm3": 7.64}, "thermal_conductivity": {"method": "Calculated by the harmonic theory of Allen and Feldman, in r²SCAN+rVV10 without spin, by our plane-wave PAW DFT code. That relaxed the cell's atoms again at its volume, to 0.003 eV/Å, and found its force constants by perturbation theory, at 500 eV and Γ. They were interpolated to 4×4×4 wavevectors, with the long-ranged forces of the Born charges. A mode's diffusivity sums its couplings to the others by the heat flux, and we gave that sum's delta function a Gaussian's standard deviation of 1.2 meV, which is four spacings of the lower half of the modes. The modes have Bose–Einstein statistics, and the structure is frozen at every temperature. Anharmonicity, the long free paths of sound waves, any electrons' heat and a film's interfaces are left out.", "known_error": "It usually reads low, and it failed its check on films. For about 55 bulk oxide glasses at room temperature, it gave a median 0.8 of the measured value, and 0.65 to 1.1 for eight in ten. About a quarter of those were measured as diffusivities, which we multiplied by our own heat capacities. For 19 oxide and nitride films the median was 0.8 too, but that range was 0.5 to 1.6, and it predicted the changes between one laboratory's films no better than assuming none. In–Zn and In–Ga–Zn oxides read 0.45 to 0.75, and no oxide of Hf or Zr could be checked. Other temperatures are nearly unchecked, and the cold values can be much lower still, as Si₃N₄'s was at 100 K.", "at_300_k_w_per_m_k": 0.675, "along_x_y_and_z_at_300_k_w_per_m_k": [0.695, 0.686, 0.645], "by_temperature_w_per_m_k": {"100 K": 0.338, "150 K": 0.459, "200 K": 0.552, "250 K": 0.622, "300 K": 0.675, "400 K": 0.746, "500 K": 0.787, "600 K": 0.813}}, "dielectric_response": {"method": "Perturbation theory in r²SCAN+rVV10 by our DFT code, on a shifted 2×2×2 mesh, with the ions' part from the harmonic modes at Γ. One soft mode can dominate that part in a cell.", "known_error": "These weren't themselves checked against measurements. In 356 oxide cells both constants were a median 2% above those of a method in VASP, whose static constant erred by about 25% against measured oxides. That one was 1.6 to 1.8 times too high for five of nine films with much La or Zr, and only 0.4 to 0.6 of the four highest measured constants, those of Nb₂O₅, SrTa₂O₆, LaLuO₃ and a bismuth borate.", "electronic_dielectric_constant": 4.03, "static_dielectric_constant": 15.2, "mean_born_charges_e": {"Hf": 4.84, "N": -2.72, "O": -2.33, "Si": 3.46}}, "notes_on_the_results": {"remarks": ["1 of the 6 melts showed Bragg peaks at first, and ended amorphous only when cooled again, faster."]}, "run_times": ["r²SCAN+rVV10 relaxation, perturbation theory with a field and Allen–Feldman sums in our DFT code (104 atoms): 836 s on 16 vCPUs (AMD EPYC)."]}